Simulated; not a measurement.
{"formula": "UTeBr", "space_group": "Pmmn", "property": "band gap", "method": {"name": "HSE06, without phonons or spin–orbit coupling", "program": "dft", "known_error": "We have no test on such magnets, and in our tests on four magnetic dioxides of actinides HSE06 missed the measured gap by 0.3 eV on average."}, "notes": ["Whether the gap is direct is judged in the zone of the magnetic cell, which is twice as large as the crystal's primitive cell and folds its bands.", "Spin–orbit coupling, which is left out, splits a partly filled f shell, and may change this gap markedly.", "The remaining notes are on the crystal's structure and ground state.", "A partly filled 5f shell has several states in r²SCAN, and a calculation can end in one that is up to 0.1 eV per atom above the lowest, with another gap and another ranking of the magnetic orders.", "The ground state's moments on uranium are the spins alone, without the orbital moments that spin–orbit coupling brings. The real moments on uranium, and their order, may be quite different, or they may vanish.", "r²SCAN puts the filled 5f levels of uranium too high and the empty ones too low, so the real gap may be much wider than r²SCAN's.", "r²SCAN+rVV10 can choose the wrong magnetic order, or give one to a crystal that really has none."], "caution": "The crystal's structure or ground state is in some doubt; see the notes after the results.", "structure": {"origin_choice": 2, "cell": {"a": 4.422, "b": 6.243, "c": 8.19}, "sites": [["U", "2a", 0.25, 0.25, 0.1599], ["Te", "2b", 0.25, 0.75, 0.1202], ["Br", "2b", 0.25, 0.75, 0.6061]], "relaxed_in": "r²SCAN+rVV10", "starting_structure": "a guess, made by putting other elements into a known structure and scaling its cell"}, "values": {"band_gap_eV": 1.66, "gap_type": "indirect", "least_direct_gap_eV": 1.7, "band_gap_with_spin_orbit_eV": null}, "ground_state": {"method": "r²SCAN+rVV10", "program": "dft", "energy_above_hull_meV_per_atom": 99, "band_gap_eV": 0.66, "band_gap_with_spin_orbit_eV": 0.51, "magnetic_order": "antiferromagnetic"}, "notes_on_the_results": {"notes": ["HSE06 with spin–orbit coupling isn't set up here for magnets. The change that the coupling makes in r²SCAN+rVV10 would leave a gap of 1.51 eV, but what it does to this partly filled shell there needn't hold in HSE06.", "The remaining notes are on the crystal's structure and ground state.", "In its magnetic order, a distortion shifts atoms by up to 0.01 Å, which is averaged out in the structure that is given."]}, "run_times": {"this_property": ["HSE06 single point with band energies, 2 runs (12 atoms, 18 k-points, bands at 10 k-points, spin-polarised): 8.9 to 15 min each on 16 vCPUs (AMD EPYC).", "PBEsol+U single point, with its SCF unconverged (12 atoms, 8 k-points, spin-polarised): 3.8 min on 4 vCPUs (Intel Xeon).", "PBEsol+U single point, 2 runs (12 atoms, 8 k-points, spin-polarised): 9 s to 4.9 min each on 4 vCPUs.", "PBEsol+U search for the lowest filling of the orbitals (12 atoms, 8 k-points, spin-polarised, light settings): 81 s on 4 vCPUs (AMD EPYC).", "Together these used 7.2 vCPU-hours."]}}